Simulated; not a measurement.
{"formula": "MnNBr3", "space_group": "C2/m", "property": "magnetic ground state among collinear orders", "method": {"name": "r²SCAN+U+rVV10 (U = 1.7 eV on Mn)", "program": "dft", "known_error": "On oxides and halides with a U in our tests, it told rightly whether a magnet has a net moment or is an antiferromagnet in 158 of 184, missed measured ordered moments by 0.3 μB on average, and gave an order to 10 of 11 that really have none. Its competing phases and elements may have used any of our builds. Put on one zero, their energies agreed within 0.13 meV per atom in nine of ten, but about one magnetic run in fifty ended in another state."}, "notes": ["The moments are spins alone, and a site's is that within a sphere whose radius is about 0.4 of its atom's shortest bond.", "A label such as Br2 counts that element's sites, in the structure's order.", "In our tests on five chlorides and bromides, the gap in r²SCAN with a U was up to 1.5 eV too narrow."], "caution": "Some of these results are doubtful; see the notes after them.", "structure": {"cell": {"a": 6.75, "b": 10.751, "c": 8.816, "beta": 90.95}, "sites": [["Mn", "4g", 0, 0.1701, 0], ["N", "4i", 0.4192, 0, 0.5039], ["Br", "4i", 0.1265, 0, 0.1692], ["Br", "8j", 0.1534, 0.3244, 0.1672]], "relaxed_in": "r²SCAN+U+rVV10 (U = 1.7 eV on Mn)", "starting_structure": "a calculated one from the Alexandria database"}, "values": {"magnetic_order": "antiferromagnetic", "kind_of_order_is_decided_in_this_method": true, "net_moment_μB_per_formula_unit": 0.0, "site_moments_μB": {"Mn": [3.95, -3.95], "Br2": [0.08, -0.08]}, "list_of_orders": [{"order": "spins opposed in all of the Mn–Mn pairs at 3.68 Å, all at 3.78 Å and all at 8.81 Å", "energy_meV_per_magnetic_atom": -14.1}, {"order": "the ground state's order (spins opposed in all of the Mn–Mn pairs at 3.68 Å, all at 3.78 Å and none at 8.81 Å)", "energy_meV_per_magnetic_atom": -14.0}, {"order": "spins opposed in all of the Mn–Mn pairs at 3.68 Å, half at 3.78 Å and none at 8.81 Å", "energy_meV_per_magnetic_atom": -8.4}, {"order": "spins opposed in all of the Mn–Mn pairs at 3.68 Å, half at 3.78 Å and all at 8.81 Å", "energy_meV_per_magnetic_atom": -8.4}, {"order": "parallel spins", "energy_meV_per_magnetic_atom": 0}]}, "ground_state": {"method": "r²SCAN+U+rVV10", "program": "dft", "energy_above_hull_meV_per_atom": 77}, "notes_on_the_results": {"notes": ["By their coarse meshes of k-points, the list's energies can be several meV off.", "The crystal's relaxation began in space group P-1 with 10 atoms in the primitive cell, and ended within 0.03 Å of the higher symmetry of space group C2/m.", "Spins are opposed in all of the Mn–Mn pairs at 3.66 Å and in all at 3.79 Å. The spins form alternating (110) layers, 1.9 to 3.8 Å apart.", "This is the lowest state found from 17 collinear starts. The list's distances and energies, per Mn, are from rougher runs with fewer k-points, on the structure relaxed from parallel spins. With the two compared states relaxed and with the full k-points, this state lies 14.9 meV per Mn below parallel spins. The list leaves out further states, from −7.0 up.", "The electrons with a U may settle in several states, and this is the lowest that a search found in this cell."]}}